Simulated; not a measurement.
{"formula": "TlAlCl4", "space_group": "Pnma", "property": "lattice thermal conductivity", "of": {"temperature_K": 300}, "method": {"name": "harmonic phonons by finite displacements in r²SCAN+rVV10", "program": "Our DFT code for the forces and phonopy 4.13 for the interpolation, with our own scripts for the force constants and sums", "known_error": "In our tests of r²SCAN, 11 of 136 crystals with a measured structure had an imaginary mode, and in 7 crystals whose lowest mode was at 20i to 73i cm⁻¹, VASP's lay within 9 cm⁻¹ of it."}, "notes": ["The vibrations are calculated without spin–orbit coupling, which can shift them with such heavy atoms.", "The remaining notes are on the crystal's structure and ground state.", "Without spin–orbit coupling, the gap in r²SCAN+rVV10 of a halide of Tl or Pb is typically about 10% too narrow.", "With spin–orbit coupling a gap in r²SCAN+rVV10 is usually too narrow, so it needn't be nearer the real one than the gap without."], "caution": "Some of these results are doubtful; see the notes after them.", "structure": {"cell": {"a": 10.573, "b": 6.932, "c": 9.211}, "sites": [["Tl", "4c", 0.1912, 0.25, 0.2069], ["Al", "4c", 0.0665, 0.25, 0.6878], ["Cl", "4c", 0.2368, 0.25, 0.5617], ["Cl", "4c", 0.3998, 0.25, 0.9435], ["Cl", "8d", 0.0689, 0.0009, 0.826]], "relaxed_in": "r²SCAN+rVV10", "starting_structure": "a calculated one from the Materials Project"}, "values": {"conductivity_W_per_m_K": null}, "ground_state": {"method": "r²SCAN+rVV10", "program": "our DFT code", "energy_above_hull_meV_per_atom": 0, "magnetic_order": "none"}, "notes_on_the_results": {"notes": ["No conductivity was calculated, since the Boltzmann equation needs every phonon to be real.", "There are imaginary modes at 6 of the 8 wavevectors that were calculated. The lowest calculated mode is 21i cm⁻¹ at Γ. It has 75% of its kinetic energy on Cl and 22% on Tl. Cl moves furthest. So the crystal would probably distort at 0 K, unless zero-point motion prevents it. Heat can make such a structure stable, which harmonic phonons can't show."]}, "run_times": {"this_property": ["Our DFT code, r²SCAN+rVV10 single point (24 atoms, 16 k-points): 26 s on 4 vCPUs (AMD EPYC).", "Our DFT code, r²SCAN+rVV10 single point, 93 runs: from 7 s (24 atoms, 16 k-points) to 21 s (48 atoms, 2×2×2 k-mesh) on 16 vCPUs (AMD EPYC), summing to 22 min.", "Our DFT code, r²SCAN DFPT permittivity and Born charges with their ground state (24 atoms, 16 k-points, further k-points of its own for the field's response): 32 s on 16 vCPUs (AMD EPYC).", "phonopy, phonon spectrum and thermal properties from given force constants (24 atoms): 4 s on 4 vCPUs (AMD EPYC).", "phonopy, phonon density of states from given force constants (24 atoms): 2 s on 4 vCPUs (AMD EPYC).", "Together these used 6.1 vCPU-hours."]}}